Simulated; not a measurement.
{"formula": "Mg3Zr2In3", "space_group": "Pmmm", "property": "relaxed structure and formation energy", "method": {"name": "r²SCAN", "program": "dft", "known_error": "On alloys and other crystals with few anions or none in our tests, it missed measured formation enthalpies by 0.05 eV per atom and volumes by 1.5% on average. Its competing phases and elements may have used any of our builds. Put on one zero, their energies agreed within 0.13 meV per atom in nine of ten, but about one magnetic run in fifty ended in another state."}, "notes": ["A learned potential took the relaxation's first steps, and DFT finished it. No distortion of lower symmetry was looked for, except any that an order of spins or orbitals brings, so the crystal may be unstable against one.", "The hull is built from a list of measured and predicted phases of these elements, in the same method. Most of those were relaxed by a learned potential and then loosely by DFT, which in a few left the potential's cell as it was.", "In our tests the cohesive energies of 22 transition metals missed by 0.4 eV per atom on average, and a compound carries its elements' errors in proportion.", "The states at the Fermi level are averaged over about 0.1 eV.", "A label such as Mg1 counts that element's sites, in the structure's order.", "The formation energy is relative to hcp Mg, ω-Zr (lower in r²SCAN than its usual form) and tetragonal In."], "caution": "Some of these results are doubtful; see the notes after them.", "values": {"formation_energy_eV_per_atom": -0.338, "energy_above_hull_meV_per_atom": 0, "cohesive_energy_eV_per_atom": 3.3, "band_gap_eV": 0.0, "states_at_fermi_level_per_eV_per_atom": 0.34, "unenhanced_sommerfeld_coefficient_mJ_per_K2_per_mol_of_atoms": 0.81, "density_g_per_cm3": 5.82, "volume_Å3_per_atom": 21.4, "magnetic_order": "none", "dimensions_of_bonding": 3, "is_polar": false, "nearest_neighbours_Å": {"Mg–In": 3.05, "Zr–In": 3.07, "Mg–Mg": 3.09}, "neighbours": {"Mg1": "4 In at 3.05 Å, 4 Mg at 3.09 Å and 4 Zr at 3.19 Å [cuboctahedron]", "Mg2": "8 In (4 at 3.09 and 4 at 3.17 Å) and 4 Zr at 3.11 Å [cuboctahedron]", "Mg3": "4 Mg at 3.09 Å, 4 In at 3.09 Å and 4 Zr at 3.15 Å [cuboctahedron]", "Zr": "6 In (2 at 3.07 and 4 at 3.09 Å) and 6 Mg (2 at 3.11, 2 at 3.15 and 2 at 3.19 Å) [cuboctahedron]", "In1": "4 Zr at 3.07 Å, 4 Mg at 3.09 Å and 4 In at 3.21 Å [cuboctahedron]", "In2": "6 Mg (2 at 3.05, 2 at 3.09 and 2 at 3.17 Å), 4 Zr at 3.09 Å and 2 In at 3.21 Å [cuboctahedron]"}, "lowest_mixture_of_other_formulas": [{"formula": "MgZrIn2", "space_group": "P4/mmm", "share_of_atoms": 0.5, "formation_energy_eV_per_atom": -0.374, "structure_is_from": "Alexandria"}, {"formula": "Mg2ZrIn", "space_group": "P4/mmm", "share_of_atoms": 0.5, "formation_energy_eV_per_atom": -0.262, "structure_is_from": "Alexandria"}], "energy_above_that_mixture_meV_per_atom": -20}, "structure": {"cell": {"a": 4.319, "b": 4.419, "c": 8.97}, "sites": [["Mg", "1a", 0, 0, 0], ["Mg", "1c", 0, 0, 0.5], ["Mg", "1f", 0.5, 0.5, 0], ["Zr", "2r", 0, 0.5, 0.2562], ["In", "1h", 0.5, 0.5, 0.5], ["In", "2s", 0.5, 0, 0.2408]], "relaxed_in": "r²SCAN", "before_relaxation": {"source": "a guess, made by putting other elements into another crystal's structure, and relaxing or resizing it with learned potentials", "space_group": "Pmmm", "cell": {"a": 4.289, "b": 4.425, "c": 9.05}, "sites": [["Mg", "1a", 0, 0, 0], ["Mg", "1c", 0, 0, 0.5], ["Mg", "1f", 0.5, 0.5, 0], ["Zr", "2r", 0, 0.5, 0.2587], ["In", "1h", 0.5, 0.5, 0.5], ["In", "2s", 0.5, 0, 0.24]]}}, "notes_on_the_results": {"notes": ["Learned potentials relaxed some other structures of this formula and put them higher, and DFT didn't calculate them, so one may still be lower.", "The relaxed crystal is itself among the listed phases, one built by analogy with a form of Zr₂Zn₃Ga₃.", "No lower state came from starting with parallel or opposed spins. The first, coarse run had moments, which died in the relaxation."]}, "run_times": {"relaxation_and_ground_state": ["The learned potential PET-MAD, first guess at the structure, which DFT may not use (8 atoms): 9 s on 4 vCPUs (AMD EPYC).", "r²SCAN single point, 8 runs (8 atoms): from 7 s (180 k-points, light settings) to 19 s (180 k-points, spin-polarised, light settings) on 4 vCPUs (AMD EPYC), summing to 95 s.", "r²SCAN single point, 4 runs (16 atoms, spin-polarised, light settings): from 7 s (112 k-points) to 9 s (90 k-points) on 16 vCPUs (AMD EPYC), summing to 31 s.", "r²SCAN relaxation, 2 runs (8 atoms, 216 k-points, spin-polarised, 5 steps): 10 to 12 s each on 16 vCPUs (AMD EPYC).", "r²SCAN single point with band energies (8 atoms, 294 k-points, bands at 246 k-points): 9 s on 16 vCPUs (AMD EPYC).", "Together these used 23 vCPU-minutes."]}}